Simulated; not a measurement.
{"formula": "IrSbSe", "space_group": "P2_13", "property": "point defect", "of": {"defect": "N on Se's site"}, "method": {"name": "r²SCAN supercell at one k-point, searched from several starting structures in PBEsol, corrected for its size, and set against HSE06's band edges", "program": "VASP 6.6.1, with our DFT code for the band edges and the permittivity, and pydefect 0.10.1 for the correction", "known_error": "Twenty-four acceptors' levels were 0.26 eV from measured ones on average, and mostly too deep; formation energies were 0.5 eV off for Schottky and Frenkel pairs, nearly all in halides, and a like calculation of neutral oxygen vacancies was 0.8 eV off."}, "notes": ["N₂ is taken as no richer than at 1000 K and 1 bar, and all else is at 0 K.", "The remaining notes are on the crystal's structure and ground state.", "The gap in r²SCAN is typically 20 to 30% too narrow, by our tests."], "caution": "Some of these results are doubtful; see the notes after them.", "values": {"host_band_gap_eV": 1.91, "stable_charges": [3, 1, 0, -1], "transition_levels": [{"charges": "+3/+1", "above_valence_band_eV": 0.12, "below_conduction_band_eV": 1.78}, {"charges": "+1/0", "above_valence_band_eV": 0.41, "below_conduction_band_eV": 1.49}, {"charges": "0/-1", "above_valence_band_eV": 0.69, "below_conduction_band_eV": 1.21}], "formation_energy_with_fermi_level_at_valence_band_top_eV": {"+3": 3.38, "+2": 3.62, "+1": 3.62, "0": 4.03, "-1": 4.72}, "formation_energy_with_fermi_level_in_mid_gap_eV": 3.77, "growth_for_these_energies": {"favours_the_defect": "most", "chemical_potentials_from_elements_at_0_K_eV": {"N": -1.03, "Se": -0.98}, "in_equilibrium_with": ["elemental Ir", "N₂ gas at 1000 K and 1 bar", "solid IrSb₂ from the Materials Project"]}, "unpaired_electrons": {"+3": 0, "+1": 0, "0": 1, "-1": 0}, "capture_of_a_carrier": {"charge_before": 0, "captures": "electron", "zero_phonon_line_eV": 1.21, "relaxation_energy_eV": 0.5, "mean_phonon_energy_meV": 26, "huang_rhys_factor": 19.3, "classical_barrier_to_nonradiative_capture_eV": 0.26, "emission_peak_if_radiative_eV": 0.72, "emission_width_at_300_K_eV": 0.39}}, "structure": {"cell": {"a": 6.229}, "sites": [["Ir", "4a", 0.254, 0.254, 0.254], ["Sb", "4a", 0.626, 0.626, 0.626], ["Se", "4a", 0.8703, 0.8703, 0.8703]], "relaxed_in": "r²SCAN", "starting_structure": "a calculated one from the Materials Project"}, "ground_state": {"method": "r²SCAN", "program": "our DFT code", "energy_above_hull_meV_per_atom": 0, "magnetic_order": "none"}, "notes_on_the_results": {"notes": ["Charges from +3 to −1 were calculated, in a supercell of 48 atoms whose images lie 10.8 Å apart. There, at one mean-value k-point, away from Γ, VASP relaxed 14 defect structures with PBEsol, and then, with r²SCAN, the best at each charge that the defect held. A relaxation stops, often at its first step in the second functional, once it is predicted to gain under 4 meV more in the first or 8 meV in the second, and that gain is counted. One that runs out of steps may have up to 50 meV left. The size correction (after Kumagai and Oba) uses a static permittivity of 20.", "Aligned by the mean electrostatic potential, HSE06's valence-band top lies 0.27 eV below r²SCAN's, and its conduction-band bottom 0.17 eV above r²SCAN's, whose gap is 1.47 eV with the supercell's settings. These values leave out spin–orbit coupling, which narrows the ground state's gap by 0.07 eV. Unless it is said below, a deep level stays put while those edges move, so its depth changes by that edge's shift.", "The level (+3/+1) takes more than one electron at once (negative U), and there the charge +2 lies 0.12 eV higher.", "At a charge of −1, it has 1 Sb at 2.15 Å and 3 Ir at 2.48 to 2.53 Å, where Se had 3 Ir at 2.57 Å and 1 Sb at 2.64 Å. At a charge of 0, with one unpaired electron and 56% of the atoms' spin on one N, it has 1 Sb at 2.19 Å and 2 Ir at 2.20 to 2.27 Å, where Se had 3 Ir at 2.57 Å and 1 Sb at 2.64 Å (of which 1 Ir is now 3.24 Å away), and lies 0.6 Å off the site. At a charge of +1, it has 2 Ir at 2.03 to 2.14 Å and 1 Sb at 2.29 Å, where Se had 3 Ir at 2.57 Å and 1 Sb at 2.64 Å (of which 1 Ir is now 3.41 Å away), and lies 0.7 Å off the site. At a charge of +3, it has 2 Ir at 1.86 to 1.91 Å, where Se had 3 Ir at 2.57 Å and 1 Sb at 2.64 Å (of which 1 Ir is now 3.48 Å away and 1 Sb is now 3.18 Å away), and lies 0.9 Å off the site.", "At a charge of 0 the defect can capture an electron from the conduction-band bottom, which frees 1.21 eV. The atoms then move, by 4.5 amu^½ Å in mass-weighted distance, and give 0.50 eV to phonons, so the emission peaks at 0.72 eV. Of that relaxation, 0.02 eV is the correction for the cell's size, mostly for the ions' polarisation beyond it. The motion and its forces are only those within the cell. By the forces that set off that motion, the phonons' mean energy is 26 meV, and so the Huang–Rhys factor is 19. That makes the band 0.27 eV wide at half its height in the cold, and 0.39 eV at 300 K. The two states' parabolas cross 0.26 eV up, which is the classical barrier to capture without light. Any error in HSE06's gap passes into these energies. Stiff modes rule the phonons' mean energy, so the Huang–Rhys factor is a lower bound. In our tests in GaN, this method's emission peaks were 0.15 to 0.9 eV too low.", "That near the valence-band top, and at so high a charge, (+3/+1) may not lie in the gap at all, given the error of the correction for the cell's size.", "The level (+3/+1) lies inside r²SCAN's own valence band, and would leave the gap if it moved with that edge to HSE06's. Only the nearest neighbours are listed, so longer bonds may be left out.", "Another form of this crystal is 2 meV per atom lower, so this one may be unstable to a distortion that this supercell can't hold."]}, "run_times": {"this_property": ["Our DFT code, r²SCAN single point (12 atoms, 54 k-points): 10 s on 4 vCPUs (AMD EPYC).", "Our DFT code, HSE06 single point with band energies (12 atoms, 54 k-points, bands at 4 k-points): 95 s on 16 vCPUs (AMD EPYC).", "Our DFT code, r²SCAN single point with band energies (12 atoms, 5×5×5 k-mesh, bands at 4 k-points): 13 s on 4 vCPUs (AMD EPYC).", "Our DFT code, r²SCAN DFPT Γ-point phonons, permittivity and Born charges with their ground state (12 atoms, 54 k-points, further k-points of its own for the field's response): 41 s on 16 vCPUs (AMD EPYC).", "pydefect, finite-size charge corrections, 17 runs: 2 to 3 s each on 4 vCPUs, summing to 36 s.", "Its runs, timed or not, include those on the perfect crystal, and any on an element, but not those behind its hull of competing phases."]}}